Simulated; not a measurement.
{"formula": "FeNb3S6", "space_group": "P6_322", "property": "magnetic moments under pressure", "method": {"name": "r²SCAN, from cells of slightly less and more volume with the shape and atoms relaxed, at 0 K", "program": "dft", "known_error": "In our tests of r²SCAN on three strongly magnetic metals, the net moment's fall with pressure was within 12% of the measured one in two of them, but three times too small in YFe₂, and in 29 crystals whose d ln m/d ln V was 1 or more, another meta-GGA found no magnetic order in half, and typically differed by a factor of two in the rest."}, "notes": ["The remaining notes are on the crystal's structure and ground state.", "Without a U, r²SCAN can turn an insulating sulfide or selenide with moments into a metal, as r²SCAN did GaV₄S₈ in our tests, though most such metals had no gap in HSE06 either.", "r²SCAN can give a metal moments that are too large, or that the real one lacks, and can choose the wrong order."], "caution": "Some of these results are doubtful; see the notes after them.", "values": {"log_moment_slope_with_log_volume": 0.07, "hydrostatic_bulk_modulus_GPa": 79.6}, "structure": {"cell": {"a": 5.805, "c": 12.242}, "sites": [["Fe", "2c", "1/3", "2/3", 0.25], ["Nb", "2a", 0, 0, 0], ["Nb", "4f", "1/3", "2/3", 0.5021], ["S", "12i", -0.001, 0.3321, 0.6275]], "relaxed_in": "r²SCAN", "starting_structure": "a measured one from the Crystallography Open Database"}, "ground_state": {"method": "r²SCAN", "program": "dft", "energy_above_hull_meV_per_atom": 0, "magnetic_order": "antiferromagnetic"}, "notes_on_the_results": {"notes": ["With 2% less and more volume (steps of 0.02 in ln V), and the shape and atoms relaxed, in the same magnetic order, the pressure changes by +1.67 and −1.52 GPa, which is a bulk modulus of 79.6 GPa. Each 1% of volume changes a by 0.23% and c by 0.54%.", "The integral of the spin density's size, which is 0.40 μB per atom, changes by −0.22% when squeezed and by +0.06% when stretched, so d ln m/d ln V is 0.07.", "Its elastic constants didn't settle whether the structure is mechanically stable, and these results are for it with its symmetry kept.", "The remaining notes are on the crystal's structure and ground state.", "In its magnetic order, a distortion shifts atoms by up to 0.01 Å, which is averaged out in the structure that is given."]}, "run_times": {"this_property": ["r²SCAN relaxation in a fixed cell, 7 runs (40 atoms, 120 k-points, spin-polarised): from 5.3 min (1 step) to 14 min (5 steps) on 16 vCPUs (AMD EPYC), summing to 73 min."]}}